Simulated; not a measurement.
{"material": "amorphous In₅₅Zn₃₁Al₁₄ oxide", "family": "amorphous oxide semiconductors", "design": {"base": "In", "second": "Al", "second_percent": 14, "third": "Zn", "third_percent": 31, "fourth": null, "fourth_percent": 0}, "nominal_atomic_percent": {"Al": 5.97, "In": 23.45, "O": 57.36, "Zn": 13.22}, "method": "One cell of this glass, which learned potentials quenched from the melt and DFT then relaxed. One cell's values scatter about the glass's. Springs kept the hot anions from pairing. So fast a quench leaves more disorder than a real glass has, and the composition may really crystallise or unmix. VASP then calculated the cells in r²SCAN+rVV10 at one k-point, without spin. A cell counts as relaxed if no force is over 0.15 eV/Å. A learned potential proposes how the ions follow a strain or a field, and directions in which it slides are pinned. That can leave one cell's modulus a fifth too high. The moduli are Voigt's averages, an upper bound. Neighbours are counted within 1.32 times the cation's usual distance to its three nearest anions, and their means are over the cations. The mean bond length averages each kind of bond's median. The formation energy is from the elements' crystals and molecules, whose runs had their own cutoff and k-meshes, with no correction. The electrons' responses are plain r²SCAN's. ε∞ is from our DFT code, by perturbation theory on a 3×3×3 mesh, with the cells as VASP had relaxed them. The ions' part of κ is VASP's, with Born charges from a finite field at one k-point. The spectrum is VASP's, of independent electrons on a 3×3×3 mesh, with the empty bands raised by HSE06's shift. Tauc's line is fitted where α is 30,000 to 200,000 per cm, and no gap is given where it ends well below the cells' lowest transitions. The index is at 633 nm, from our DFT code's ε∞, with that spectrum's dispersion.", "check_against_measurements": {"summary": "Against measurements on dense films and bulk glasses of oxides and oxynitrides, this method's mean error, and its root-mean-square error in a change, were: density 1% low and 5% (45 cases); Young's modulus 18% low and 21% (29 cases); index 1% high and 3% (34 cases); dielectric constant κ 3% low and 37% (76 cases); Tauc gap 13% low and 23% (31 cases, and 1 with no value). Over amorphous materials of all sorts, they were 1% high and 2% for 50 bond lengths, and 1% high and 13% for 53 coordination numbers. No formation energy or thermal conductivity was compared. Those cases had ε∞ from VASP's finite field at one k-point, so the index and κ with our DFT code's ε∞ haven't been compared with measurements.", "properties": {"density": {"bar": "met", "least_change_taken_as_resolved": "12%"}, "Young's modulus": {"bar": "missed, with an error in a change of 21% (23% among films), against a bar of 11% and 64% for predicting no change", "least_change_taken_as_resolved": "26%"}, "refractive index": {"bar": "missed, with an error in a change of 4.1% among films, against a bar of 3.5% and 19% for predicting no change", "least_change_taken_as_resolved": "7%"}, "dielectric constant κ": {"bar": "missed, with an error in a change of 37% (45% among films), against a bar of 15% and 90% for predicting no change", "least_change_taken_as_resolved": "57%"}, "mean bond length": {"bar": "missed, with an error in a change of 2.7% among films, against a bar of 2% and 22% for predicting no change", "least_change_taken_as_resolved": "4%"}, "mean coordination number": {"bar": "missed, with an error in a change of 13% (15% among films), against a bar of 10% and 69% for predicting no change", "least_change_taken_as_resolved": "17%"}}}, "atoms_in_the_cell": {"Al": 6, "In": 24, "O": 59, "Zn": 14}, "density_g_per_cm3": 6.222, "youngs_modulus_gpa": 112.4, "mean_coordination": 5.159, "mean_bond_length_angstrom": 2.081, "formation_energy_ev_per_atom": -1.928, "static_dielectric_constant": 15.178, "refractive_index": 2.107, "bulk_modulus_gpa": 119.173, "shear_modulus_gpa": 41.853, "electronic_dielectric_constant": 4.219, "hse06_gap_between_levels_at_gamma_ev": 2.245, "failures": [], "structure_from_the_learned_potential": {"cubic_cell_side_angstrom": 10.866, "positions_angstrom": {"Al": [[5.885, 10.256, 2.993], [3.284, 2.926, 0.009], [0.082, 3.328, 9.857], [9.75, 0.296, 10.32], [8.678, 6.237, 1.498], [1.721, 7.034, 6.425]], "In": [[3.604, 8.789, 0.491], [4.72, 5.245, 5.697], [8.675, 9.073, 3.297], [2.598, 5.557, 9.153], [3.303, 0.485, 2.655], [5.326, 3.33, 8.463], [8.061, 3.376, 10.472], [3.417, 5.906, 2.257], [4.849, 8.028, 8.13], [7.717, 8.865, 8.832], [10.687, 1.926, 5.044], [10.421, 6.423, 9.194], [0.351, 0.061, 2.567], [0.068, 5.147, 4.164], [4.437, 0.341, 8.314], [5.549, 2.977, 2.524], [7.967, 3.966, 5.19], [5.3, 1.911, 5.445], [6.537, 0.258, 0.074], [8.584, 1.734, 2.582], [8.027, 1.327, 7.68], [1.82, 9.122, 8.687], [5.773, 5.82, 0.196], [0.241, 7.669, 1.057]], "O": [[6.195, 3.503, 6.565], [0.395, 10.668, 9.476], [4.068, 2.071, 9.516], [0.784, 7.91, 9.969], [6.839, 1.887, 9.281], [6.28, 0.506, 6.659], [2.826, 9.662, 4.263], [1.268, 6.76, 4.762], [6.398, 7.225, 9.525], [8.814, 10.281, 7.602], [4.314, 6.611, 4.05], [7.803, 7.292, 2.607], [0.572, 0.389, 6.333], [3.487, 1.492, 6.627], [9.945, 3.388, 0.509], [9.664, 0.429, 3.935], [6.769, 5.786, 5.133], [7.027, 2.087, 1.125], [5.316, 4.965, 2.18], [6.538, 4.585, 9.465], [0.802, 3.04, 8.164], [1.994, 10.356, 1.401], [3.351, 7.517, 9.452], [9.711, 3.319, 3.69], [8.863, 7.212, 7.989], [3.802, 2.296, 1.572], [0.949, 8.571, 6.873], [3.721, 4.465, 7.572], [7.034, 2.573, 3.953], [0.873, 5.007, 10.278], [3.123, 10.275, 9.884], [3.532, 9.637, 7.262], [10.703, 8.875, 2.746], [3.56, 7.056, 6.516], [1.151, 3.597, 5.419], [4.23, 3.51, 4.454], [9.305, 7.117, 0.107], [6.542, 8.176, 6.998], [9.489, 5.371, 5.744], [1.629, 1.401, 3.637], [1.576, 2.485, 10.71], [1.101, 5.911, 7.647], [3.772, 4.637, 10.676], [9.145, 2.586, 6.441], [5.895, 9.073, 4.268], [9.399, 4.524, 8.918], [9.951, 0.741, 1.132], [10.275, 5.955, 2.274], [1.797, 4.597, 2.666], [4.786, 7.298, 1.262], [8.33, 10.153, 10.383], [4.957, 10.248, 1.455], [7.501, 10.546, 2.423], [8.733, 8.742, 5.319], [2.188, 7.596, 1.818], [7.627, 5.012, 0.929], [9.609, 1.799, 9.347], [5.801, 9.952, 9.298], [5.072, 0.836, 3.65]], "Zn": [[0.399, 4.438, 1.347], [2.416, 3.198, 3.861], [7.663, 5.891, 8.694], [6.956, 9.686, 5.889], [8.151, 6.984, 6.057], [2.434, 10.703, 5.906], [10.18, 9.555, 6.421], [1.624, 8.263, 3.627], [6.156, 6.633, 3.333], [4.184, 8.352, 4.978], [0.227, 1.168, 8.045], [1.794, 0.598, 10.65], [10.352, 4.228, 7.157], [2.369, 3.118, 6.958]]}}, "structure_relaxed_by_dft": {"cubic_cell_side_angstrom": 10.843, "positions_angstrom": {"Al": [[5.863, 10.237, 2.997], [3.273, 2.924, 0.009], [0.067, 3.341, 9.827], [9.733, 0.298, 10.293], [8.649, 6.218, 1.492], [1.711, 7.005, 6.404]], "In": [[3.579, 8.77, 0.488], [4.705, 5.263, 5.69], [8.65, 9.07, 3.283], [2.598, 5.541, 9.125], [3.291, 0.496, 2.641], [5.305, 3.31, 8.459], [8.036, 3.342, 10.461], [3.402, 5.925, 2.285], [4.847, 8.002, 8.135], [7.71, 8.812, 8.826], [10.664, 1.917, 5.023], [10.402, 6.421, 9.167], [0.349, 0.056, 2.552], [0.057, 5.141, 4.133], [4.472, 0.326, 8.287], [5.545, 2.988, 2.521], [7.953, 3.953, 5.198], [5.301, 1.912, 5.437], [6.529, 0.216, 0.106], [8.567, 1.749, 2.566], [7.998, 1.337, 7.663], [1.818, 9.116, 8.648], [5.758, 5.795, 0.209], [0.229, 7.647, 1.043]], "O": [[6.228, 3.461, 6.585], [0.398, 10.667, 9.437], [4.02, 2.053, 9.482], [0.756, 7.933, 9.936], [6.781, 1.827, 9.272], [6.247, 0.498, 6.664], [2.819, 9.662, 4.236], [1.273, 6.737, 4.738], [6.383, 7.163, 9.496], [8.749, 10.247, 7.552], [4.294, 6.64, 4.065], [7.781, 7.293, 2.587], [0.568, 0.377, 6.305], [3.491, 1.492, 6.611], [9.918, 3.381, 0.51], [9.627, 0.421, 3.918], [6.741, 5.756, 5.126], [6.999, 2.082, 1.123], [5.278, 4.967, 2.19], [6.536, 4.538, 9.465], [0.822, 3.028, 8.161], [1.987, 10.346, 1.377], [3.323, 7.502, 9.437], [9.688, 3.316, 3.672], [8.853, 7.191, 7.96], [3.802, 2.295, 1.568], [0.942, 8.539, 6.854], [3.729, 4.46, 7.551], [7.022, 2.562, 3.955], [0.877, 5.018, 10.262], [3.126, 10.253, 9.841], [3.554, 9.608, 7.212], [10.676, 8.855, 2.731], [3.539, 7.026, 6.536], [1.129, 3.606, 5.428], [4.229, 3.525, 4.471], [9.261, 7.087, 0.085], [6.524, 8.134, 6.974], [9.468, 5.372, 5.714], [1.616, 1.412, 3.63], [1.558, 2.504, 10.71], [1.083, 5.875, 7.616], [3.79, 4.616, 10.62], [9.145, 2.571, 6.427], [5.906, 9.062, 4.277], [9.401, 4.509, 8.887], [9.923, 0.745, 1.127], [10.253, 5.946, 2.257], [1.798, 4.591, 2.679], [4.785, 7.3, 1.259], [8.326, 10.112, 10.358], [4.927, 10.223, 1.463], [7.467, 10.529, 2.383], [8.733, 8.708, 5.293], [2.173, 7.584, 1.8], [7.597, 4.967, 0.97], [9.56, 1.804, 9.327], [5.788, 9.875, 9.304], [5.054, 0.841, 3.652]], "Zn": [[0.424, 4.401, 1.344], [2.423, 3.198, 3.879], [7.673, 5.837, 8.683], [6.985, 9.67, 5.907], [8.123, 6.967, 6.036], [2.443, 10.704, 5.882], [10.159, 9.528, 6.4], [1.616, 8.255, 3.618], [6.134, 6.656, 3.332], [4.183, 8.379, 5.027], [0.211, 1.182, 8.003], [1.809, 0.618, 10.598], [10.394, 4.252, 7.114], [2.379, 3.106, 6.945]]}}, "run_times": ["r²SCAN response to a field in our DFT code, 4 runs (101 to 103 atoms): 27 to 34 s each on one H100."]}